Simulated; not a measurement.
{"formula": "Cs2CuCl4", "space_group": "Pnma", "property": "a first look at the mean thermal expansion and, from orthorhombic up, each axis's", "method": {"name": "quasi-harmonic phonons in a learned potential, starting from the crystal as relaxed in r²SCAN+rVV10", "program": "the learned potential PET-OMat", "settings": {"potential": "PET-OMat"}, "run_in": "PET-OMat", "in_general": "The potential, not DFT, relaxes the crystal, whose phonons are calculated with it pulled and pushed. Grüneisen's relation gives the expansion, at the volume of 0 K. A potential's phonons can change erratically with strain. Which axis expands most is often wrong. The potential gives the forces and stresses. Our own scripts relax the crystal and take its compliance and force constants by finite differences, phonopy interpolates those, and the scripts sum over the modes."}, "caution": "Some of these results are doubtful; see the notes after them.", "values": {"mean_linear_thermal_expansion_at_300_K_by_a_learned_potential_in_10⁻⁶/K": null, "mean_linear_thermal_expansion_from_300_to_1000_K_by_a_learned_potential_in_10⁻⁶/K": null, "mean_Grüneisen_parameter_at_300_K_by_a_learned_potential": null, "thermal_pressure_coefficient_at_300_K_by_a_learned_potential_in_MPa/K": null, "Reuss_bulk_modulus_at_300_K_by_a_learned_potential_in_GPa": null, "heat_capacity_at_constant_pressure_at_300_K_by_a_learned_potential_in_J/(K·mol_of_atoms)": null, "thermal_expansion_along_a_at_300_K_by_a_learned_potential_in_10⁻⁶/K": null, "thermal_expansion_along_b_at_300_K_by_a_learned_potential_in_10⁻⁶/K": null, "thermal_expansion_along_c_at_300_K_by_a_learned_potential_in_10⁻⁶/K": null}, "structure": {"cell": {"a": 9.673, "b": 7.49, "c": 12.2}, "sites": [["Cs", "4c", 0.0091, 0.25, 0.1702], ["Cs", "4c", 0.1323, 0.25, 0.6059], ["Cu", "4c", 0.2308, 0.25, 0.9189], ["Cl", "4c", 0.0031, 0.25, 0.8787], ["Cl", "4c", 0.3491, 0.25, 0.077], ["Cl", "8d", 0.2067, 0.0167, 0.357]], "relaxed_in": "r²SCAN+rVV10", "starting_structure": "a measured one from the Crystallography Open Database"}, "notes_on_the_results": {"notes": ["Thermal expansion, quasi-harmonic to first order, in the learned potential PET-OMat, which learned PBE. The potential itself relaxed the crystal, to 34.76 Å³ per atom (10% more than in r²SCAN+rVV10), and every value here is for that structure, which DFT didn't relax. The expansion isn't settled, since some modes change so steeply with strain that the approximation fails by 300 K, as it does near a soft mode or in a very anharmonic crystal. Taken at face value it gives a mean linear coefficient of 205 × 10⁻⁶/K. The numbers that follow may be far off, and aren't counted as results. The phonons are on a dense mesh, with the crystal pulled and pushed a little. The axes are those of its cell in Pnma, with a = 10.00, b = 7.79 and c = 12.49 Å. The values along them are very unsure: the length of our pulls alone can part two equivalent directions by 10 × 10⁻⁶/K, as it did when hcp Zr was treated as orthorhombic. It leaves out electrons, spins, defects, melting and other changes of phase, and any anharmonicity beyond the modes' shift with strain. PET-OMat takes no spins as input, and learned mostly from parallel ones.", "Structure as PET-OMat, and not DFT, relaxed it: {\"group\": \"Pnma\", \"cell\": {\"a\": 10.001, \"b\": 7.788, \"c\": 12.495}, \"sites\": [[\"Cs\", \"4c\", 0.0126, 0.25, 0.1753], [\"Cs\", \"4c\", 0.1349, 0.25, 0.6003], [\"Cu\", \"4c\", 0.2288, 0.25, 0.9175], [\"Cl\", \"4c\", 0.0082, 0.25, 0.8745], [\"Cl\", \"4c\", 0.346, 0.25, 0.073], [\"Cl\", \"8d\", 0.2165, 0.0148, 0.361]]} Neighbours: Cs1 has 9 Cl at 3.51 to 3.95 Å and 1 Cu at 3.88 Å. Cs2 has 11 Cl at 3.60 to 4.13 Å and 2 Cu at 4.07 Å. Cu has 4 Cl (2 at 2.25 and 2 at 2.27 Å) [CuCl₄, with angles of 98, 99, 133 and 135°]. Cl1 has 1 Cu at 2.27 Å and 5 Cs at 3.65 to 3.95 Å. Cl2 has 1 Cu at 2.27 Å and 5 Cs at 3.56 to 3.91 Å. Cl3 has 1 Cu at 2.25 Å and 5 Cs (3 at 3.51 to 3.60 and 2 at 4.10 to 4.13 Å).", "At 300 K the mean linear coefficient is 205 × 10⁻⁶/K: −351 along a, 1075 along b and −108 along c. The mean coefficient is 201 at 100 K and 204 at 200 K. By 400 K its length along an axis has changed by over 1.7%, beyond which this first-order theory isn't trusted. At face value, and if the crystal stays solid, it gives an average of 206 from 300 to 1000 K, which isn't counted as a result. The modes and the stiffness are kept as at 0 K, so a real crystal's coefficient usually rises further when hot.", "At 300 K the coefficient is the mean Grüneisen parameter, 5.96, times the heat capacity, 1.14 J/(K cm³), over three times the bulk modulus, 11.1 GPa by Reuss's bound, all at the volume that zero-point motion gives at 0 K. The first two multiply to the thermal pressure coefficient, by which the pressure rises at fixed volume: 6.82 MPa/K.", "The lowest third of the modes, at 31 cm⁻¹ on average and with 62% of their kinetic energy on Cs, have a Grüneisen parameter of 14.84, and add 176 × 10⁻⁶/K to the mean coefficient. For the middle third (75 cm⁻¹, 62% on Cl) those are 2.18 and 25.5, and for the highest (205 cm⁻¹, 79% on Cl) 0.38 and 4.2.", "If the cell were held, the thermal pressure would grow by −0.08 along a, 16.72 along b and 2.41 along c, in MPa/K. The compliances that turn that into strain, at the volume of 0 K, are S₁₁ = 93.7, S₂₂ = 67.2, S₃₃ = 97.4, S₁₂ = −13.4, S₁₃ = −50.0 and S₂₃ = −20.7 per TPa.", "Zero-point motion changes the static crystal's volume by +0.86%, and warming to 300 K by a further +19.41%. The bulk modulus, 11.6 GPa in the static crystal, changes far more steeply with that than a crystal's usually does. So it isn't given when warm, and the coefficients, which are divided by it, are less sure. The heat capacity at 300 K is 24.1 J/(K·mol of atoms) at constant volume, and 50.7 at constant pressure."]}, "run_times": {"this_calculation": ["The learned potential PET-OMat, relaxation (28 atoms): 12 s on 4 vCPUs (AMD EPYC).", "The learned potential PET-OMat, relaxation, and quasi-harmonic phonons in supercells (28-atom unit cell): 8.6 min on 4 vCPUs (AMD EPYC).", "Together these used 35 vCPU-minutes."]}}